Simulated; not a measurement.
{"property": "capture of carriers at a defect's level", "host": "α-Al₂O₃", "formula": "Al2O3", "space_group": "R-3c", "defect": "Si on a site of Al next to a vacancy of O", "symbol": "Si_Al–v_O", "level": "(+1/0)", "series": ["Capture at the levels of Si_Al–v_O in α-Al₂O₃", "Capture at the (+1/0) level of Si_Al in α-Al₂O₃, alone and with a neighbouring defect", "Capture at the (+1/0) level of v_O in α-Al₂O₃, alone and with a neighbouring defect"], "method": "Every value is calculated by DFT, and not measured, in our plane-wave PAW DFT code. Each is under its method's name: the screened hybrid HSE06; DD-r²SCAN, which is r²SCAN with a share of 1/ε∞ = 0.322 of unscreened exact exchange; the middle-range hybrid HISS; or plain r²SCAN, whose gap is too narrow. The cell has 190 sites, on r²SCAN's lattice, with one mean-value k-point and smooth cutoffs centred on 510 eV (HSE06 and HISS) and 540 eV (DD-r²SCAN and r²SCAN). Each charge's start came from a search of many sites, shapes and spins in r²SCAN and HSE06, on an earlier build. HSE06 relaxed those starts. To find two states that a downhill path joins, one charge's structure is then given the other charge and relaxed. Each method relaxed both states at those spins, and followed each along the line through the minima, with closed shells kept unpolarised. Lower electronic states were searched for at both minima's structures, and not at the other points. The points take a looser SCF tolerance than the default, which moved a test's energy by under 0.2 meV. Where the carrier leaves its orbital on the defect, the difference of the two curves is extended as a straight line. Levels have Kumagai and Oba's correction (Phys. Rev. B 89, 195205), and count from that method's own band edges. The ions beyond the cell are added, as a second vibration that a point charge displaces, to the relaxation energies, Huang–Rhys factors, light, barriers and cross-sections. Cross-sections follow Alkauskas, Yan and Van de Walle (Phys. Rev. B 90, 075202), on each method's anharmonic curves. All take HSE06's electron–phonon coupling with the bands within 26 meV of the edge, uncorrected for the cell's charge, and a point charge's Sommerfeld factor at HSE06's harmonic mean mass. That analysis is by our own code. There is no spin–orbit coupling, dispersion term, vibrational entropy or narrowing of the gap by vibrations.", "lab_check": {"result": "This kind missed most of the marks that were set before it was compared with measurements. Only its levels passed. The figures are HSE06's, mostly for Si, Ge and GaN, and no gate oxide or silicon nitride was checked.", "levels": "Passed in HSE06 and DD-r²SCAN, and missed in the other two. 55 of 57 were found, and missed by 0.13 eV on average (10% of the gap), and by up to 0.67. DD-r²SCAN's missed by 0.13, HISS's by 0.18 and r²SCAN's by 0.28. Differences within a host missed by 0.14 eV, which is 90% of their mean size, though those over 0.2 eV had the right sign in 93% of pairs. The only three in oxides (Ga₂O₃ and ZnO) were all about 0.4 eV too shallow (34 to 71% of their depth). HSE06's gaps of GaN and AlN are 8% too narrow, and the other hybrids' 5 to 16% too wide. Oxides' gaps may be further off.", "relaxation_energies": "Missed. 20 were too large by 0.17 eV on average (53% of the measured mean), as an offset and not a factor, and the other hybrids' were larger still. In GaN about 0.07 eV of that comes from how the measured ones are defined. Changes within a host were good to 28%, and those over 0.1 eV had the right sign in 96% of pairs. Ten phonon energies were 37% too low, largely as they leave out the ions beyond the cell.", "light": "Missed. All 16 energies were too low, by 0.45 eV on average (17%; DD-r²SCAN's missed by 12% and HISS's by 11%) and by up to 1.3 in ZnO, though changes over 0.2 eV within a host all had the right sign. Ten widths in GaN were within 11% on average, but their order was unreliable.", "cross_sections": "Missed badly. 30 of 44 got a value. The 16 that release under three times their relaxation energy were off by a median factor of 10, and by up to 10⁵. The other 14 were off by a median factor of about 6,000, and by up to 10¹⁰ or more, nearly all too low, as were all 7 at attractive centres.", "barriers": "Missed. The cross-sections' own had a value for only 11, which missed by 0.02 eV on average, or as much as their size. Of the 16 classical barriers on the curves, 8 were under 0.1 eV, and the rest were 0.12 to 2.3 eV. So a high barrier or a small cross-section here doesn't show that the real capture is slow."}, "known_error": "A random sample, of 69 levels of 25 defects, was repeated in HSE06 in a cell about twice as large, at one k-point. In gaps over 2 eV the levels moved by 0.3% of the gap on average, the relaxation energies by 1.5% of their mean and the barriers by 5% of theirs. In narrower gaps those were 1.3%, 7% and 27%, the last mostly in a few cases. Cross-sections typically moved under twofold, but at worst by over 10⁵ (in Ge). By the later, fuller set of those repeats, about one in nine distances between the minima, and one in seven Huang–Rhys factors, moved by 10% or more. Searching 26 crossings in all coordinates changed their barriers by about 20% of their mean, and lowered 5 by over 0.1 eV. In a small cell, VASP's HSE06 repeated 172 sums of the two relaxation energies to 0.3% of their mean in the wider gaps, and to 0.5% in the narrower. In one more it ended in another electronic state, and was 55% higher. A barrier that rests on an extended curve is rough. Searching 61 defects again, with three times the random moves, found a lower state at 7 of their 183 stable charges (4%).", "definitions": "Q is the mass-weighted distance along the straight line from the higher charge's minimum (x = 0) to the lower's (x = 1). A charge's relaxation energy is its energy at the other's structure above its own minimum. Its phonon energy is from the cell's curvature along Q about that minimum, and its Huang–Rhys factor counts the phonons in its relaxation. A barrier on the curves is the least classical energy at which the two states meet, with the carrier at its band's edge. Tunnelling or a crossing off the line can make a real activation energy far lower, and a repulsive centre's field adds to it. Marcus's is (released − λ)²/4λ, for the mean relaxation energy λ, where the two are within twofold. A capture is inverted if it releases more than the final charge's relaxation energy. Light's energies are vertical ones, between the level and that band's edge. They're given where they lie in the gap and both charges keep the carrier on the defect, and don't show that it glows. A width is at half height, for a Gaussian. It takes one vibration along the line for all those in the cell, and so is narrower than they would give wherever soft and stiff ones both take part. A cross-section is for direct capture by many phonons alone, into one final structure, and is the coefficient over √(3kT/m), with the density-of-states mass. It leaves out capture through excited or hydrogen-like states, other vibrations, Auger capture and light, so a real one can be far larger. The carrier is taken to be in its band, though many oxides trap holes by themselves. A host's atom between the sites, with an empty site beside it, has sometimes just swung aside by about 1 Å, with its bonds whole. A small v is a vacancy.", "notes_with_values_in_HSE06_unless_they_name_another_method": ["Some of these results are doubtful; see the notes after them."], "band_gap_eV": {"HSE06": 8.11, "DD-r²SCAN": 10.15, "HISS": 9.45, "r²SCAN": 7.15}, "level_above_valence_band_eV": {"HSE06": 6.5, "DD-r²SCAN": 7.59, "HISS": 7.25, "r²SCAN": 5.66}, "distance_between_the_minima_u½Å": {"HSE06": 2.05, "DD-r²SCAN": 2.29, "HISS": 2.31, "r²SCAN": 2.04}, "longest_move_of_an_atom_Å": {"HSE06": 0.17, "DD-r²SCAN": 0.21, "HISS": 0.21, "r²SCAN": 0.17}, "part_of_each_relaxation_energy_from_ions_beyond_the_cell_eV": 0.39, "states": [{"charge": 1, "net_spin_μB": 0, "structure_in_HSE06": "One Si lies on a 6-fold site of Al, with 5 O at 1.79 to 2.01 Å. A 4-fold site of O is empty, 1.74 Å from the Si.", "relaxation_energy_eV": {"HSE06": 1.56, "DD-r²SCAN": 1.68, "HISS": 1.7, "r²SCAN": 1.52}, "phonon_energy_meV": {"HSE06": 51, "DD-r²SCAN": 49, "HISS": 49, "r²SCAN": 50}, "Huang_Rhys_factor": {"HSE06": 26.0, "DD-r²SCAN": 30.0, "HISS": 30.0, "r²SCAN": 26.0}}, {"charge": 0, "net_spin_μB": 1, "structure_in_HSE06": "One Si lies on a 6-fold site of Al, with 5 O at 1.78 to 2.21 Å. A 4-fold site of O is empty, 1.84 Å from the Si.", "relaxation_energy_eV": {"HSE06": 1.52, "DD-r²SCAN": 1.67, "HISS": 1.69, "r²SCAN": 1.5}, "phonon_energy_meV": {"HSE06": 48, "DD-r²SCAN": 46, "HISS": 46, "r²SCAN": 48}, "Huang_Rhys_factor": {"HSE06": 27.0, "DD-r²SCAN": 32.0, "HISS": 32.0, "r²SCAN": 27.0}}], "electron_capture": {"reaction": "Si_Al–v_O(+1) + e⁻ → Si_Al–v_O(0)", "centre": "attractive", "energy_released_eV": {"HSE06": 1.61, "DD-r²SCAN": 2.56, "HISS": 2.19, "r²SCAN": 1.49}, "barrier_rests_on_an_extended_curve_in": "HSE06", "barrier_on_the_curves_eV": {"HSE06": 0.0, "HISS": 0.04, "r²SCAN": 0.0}, "Marcus's_barrier_eV": {"HSE06": 0.0, "DD-r²SCAN": 0.12, "HISS": 0.04, "r²SCAN": 0.0}, "emitted_light_eV": {"HSE06": 0.09, "DD-r²SCAN": 0.89, "HISS": 0.5}, "absorbed_light_that_frees_the_carrier_eV": {"HSE06": 3.17, "DD-r²SCAN": 4.24, "HISS": 3.9, "r²SCAN": 3.01}, "direct_multiphonon_cross_section_at_300_K_cm²": {"HSE06": 1.7e-14, "DD-r²SCAN": 1.2e-15, "HISS": 8.6e-15, "r²SCAN": 1.8e-14}, "its_range_among_the_hybrids_in_decades": 1.2, "in_HSE06": {"coupling_eV_per_u½Å": 0.021, "coupling_taken_at": "Si_Al–v_O(0)", "Sommerfeld_factor_at_300_K": 10.0, "coefficient_at_300_K_cm³_per_s": 3.3e-07, "cross_section_cm²": {"150 K": 3.7e-14, "450 K": 1.1e-14}, "its_activation_energy_near_300_K_eV": -0.03}}, "hole_capture": {"reaction": "Si_Al–v_O(0) + h⁺ → Si_Al–v_O(+1)", "centre": "neutral", "energy_released_eV": {"HSE06": 6.5, "DD-r²SCAN": 7.59, "HISS": 7.25, "r²SCAN": 5.66}, "barrier_on_the_curves_eV": {"HSE06": "over 2.5", "DD-r²SCAN": "over 2.5", "HISS": "over 2.5", "r²SCAN": "over 2.5"}, "Marcus's_barrier_eV": {"HSE06": "over 2.5", "DD-r²SCAN": "over 2.5", "HISS": "over 2.5", "r²SCAN": "over 2.5"}, "emitted_light_eV": {"HSE06": 4.94, "DD-r²SCAN": 5.91, "HISS": 5.55, "r²SCAN": 4.14}, "its_width_at_0_K_eV": {"HSE06": 0.72, "DD-r²SCAN": 0.72, "HISS": 0.73, "r²SCAN": 0.72}, "absorbed_light_that_frees_the_carrier_eV": {"HSE06": 8.02, "DD-r²SCAN": 9.26, "HISS": 8.95}, "doubts_on_the_cross_section": "In HSE06 the capture releases over three times its relaxation energy, where one vibration gives far too little, and other routes usually take over. The coupling along the line is very weak, as it is where symmetry forbids it, so other vibrations, or a band just past the edge, may carry the capture.", "direct_multiphonon_cross_section_at_300_K_cm²": {"HSE06": "under 1e-24", "DD-r²SCAN": "under 1e-24", "HISS": "under 1e-24", "r²SCAN": "under 1e-24"}, "in_HSE06": {"coupling_eV_per_u½Å": 0.0037, "coupling_taken_at": "Si_Al–v_O(+1)", "Sommerfeld_factor_at_300_K": 1.0}}, "agreement_between_methods": {"the_level_lies": {"in the gap's upper half": "HSE06, DD-r²SCAN, HISS and r²SCAN"}, "the_lower_barrier_on_the_curves_is": {"the electron's": "HSE06, DD-r²SCAN, HISS and r²SCAN"}, "the_electron's_capture_is": {"inverted": "HSE06, DD-r²SCAN and HISS", "not inverted": "r²SCAN"}, "the_hole's_capture_is": {"inverted": "HSE06, DD-r²SCAN, HISS and r²SCAN"}, "range_of_λ_among_the_hybrids_as_percent_of_its_mean": 10}, "atoms_in_HSE06": {"orbital_that_takes_the_carrier": "By Löwdin's projections at x = 0.5 and one k-point, which can make like atoms differ, it has 31% on Si1 (mostly s), 19% on Al1 (mostly p) and 13% on Al3 (mostly p), and 1% on the half of the atoms that is furthest from the defect.", "bonds_and_near_distances_that_change_most_Å_from_+1_to_0": ["O4–Si1 1.937 → 2.210", "O3–Si1 1.910 → 2.141", "Al3–Al1 2.871 → 2.681", "Al2–Al1 3.552 → 3.401", "O2–Al5 2.080 → 1.976", "O8–Al1 1.957 → 2.049", "O4–Al4 1.896 → 1.805", "Al2–O6 1.946 → 2.036", "Al2–Si1 2.731 → 2.776"], "shortest_distances_between_a_vacancy's_neighbours_Å": ["Al–Al 2.72 → 2.68 (2.65 in the perfect crystal)", "Al–Si 2.73 → 2.78 (2.79 in the perfect crystal)", "Al–Al 2.87 → 2.68 (2.79 in the perfect crystal)", "Al–Si 3.11 → 3.11 (3.22 in the perfect crystal)", "Al–Al 3.55 → 3.40 (3.50 in the perfect crystal)", "Al–Si 3.47 → 3.48 (3.50 in the perfect crystal)"], "columns": "atom | place at x = 0, in Å from the defect's middle | move to x = 1, in Å | moments at x = 0 and 1, in μB | Bader charges likewise", "nearest_atoms": ["Si1 | -0.44 0.64 -0.40 | -0.07 0.12 0.08 | 0.00 0.22 | 1.93 1.89", "O1 | -2.06 0.65 0.36 | -0.08 0.04 0.02 | 0.00 0.03 | -1.71 -1.73", "O2 | 0.22 2.13 0.36 | -0.01 0.12 0.04 | 0.00 0.04 | -1.71 -1.73", "Al1 | -0.51 -2.00 1.25 | 0.09 0.05 -0.04 | 0.00 0.18 | 2.48 1.88", "O3 | -1.20 -0.51 -1.73 | -0.07 -0.04 -0.12 | 0.00 0.03 | -1.72 -1.70", "O4 | 0.95 0.73 -1.75 | 0.09 0.01 -0.15 | 0.00 0.04 | -1.73 -1.70", "Al2 | 1.92 -0.62 -0.94 | -0.08 0.04 0.01 | 0.00 0.04 | 2.55 2.54", "O5 | -1.19 1.94 -1.73 | 0.01 0.01 0.04 | 0.00 0.01 | -1.70 -1.71", "Al3 | 1.96 -0.63 1.78 | -0.07 -0.07 -0.03 | 0.00 0.14 | 2.55 2.43", "O6 | 2.57 -1.86 0.41 | 0.06 -0.04 -0.01 | 0.00 0.04 | -1.75 -1.77", "O7 | 0.96 -1.98 2.53 | 0.03 -0.06 0.11 | 0.00 0.06 | -1.75 -1.77", "Al4 | 1.90 2.13 -2.62 | 0.01 0.01 -0.03 | 0.00 0.00 | 2.59 2.59", "Al5 | -0.51 3.50 1.74 | 0.01 0.01 0.00 | 0.00 0.00 | 2.59 2.59", "O8 | -1.21 -3.26 2.57 | 0.01 0.00 0.00 | 0.00 0.00 | -1.72 -1.72"]}, "curves_in_HSE06": {"columns": "x | Q in u½Å | the cell's energy in eV above its own minimum, of Si_Al–v_O(+1) | of Si_Al–v_O(0). Brackets mark a point that the curve leaves out, as one charge's electrons are changing their state there or before it, and a dash one that wasn't obtained.", "points": ["-1.26 | -2.58 | 2.638 | –", "-0.96 | -1.97 | 1.429 | –", "-0.66 | -1.34 | 0.624 | –", "-0.34 | -0.69 | 0.155 | (1.900)", "0.00 | 0.00 | 0.000 | 1.126", "0.25 | 0.51 | 0.078 | 0.636", "0.50 | 1.02 | 0.304 | 0.283", "0.75 | 1.54 | 0.668 | 0.071", "1.00 | 2.05 | 1.161 | 0.000", "1.35 | 2.76 | 2.061 | 0.141", "1.72 | 3.52 | 3.279 | 0.602", "2.10 | 4.29 | 4.790 | 1.403", "2.49 | 5.10 | 6.665 | 2.604"]}, "host_crystal": {"primitive_cell_Å": ["-4.7596 0.0000 0.0000", "2.3798 -4.1219 0.0000", "-2.3798 1.3740 4.3321"], "supercell_matrix": [[-2, -3, -1], [0, 2, -1], [3, 0, -1]], "nearest_image_Å": 12.7, "means_over_directions_in_r²SCAN": {"optical_permittivity": 3.1, "static_permittivity": 10.1, "mean_longitudinal_optical_phonon_meV": 108}, "masses_of_one_band_and_valley_in_HSE06": {"electron": {"density_of_states": 0.38, "harmonic_mean": 0.38}, "hole": {"density_of_states": 2.1, "harmonic_mean": 0.9}}}, "notes_on_the_results": {"notes_with_values_in_HSE06_unless_they_name_another_method": ["Si_Al–v_O(0) is never the lowest charge (a negative U), by at least 0.22 eV: +1 and -1 are equal at 6.28 eV from the valence band's edge."]}, "run_times": ["HSE06 relaxation and search for lower electronic states in our DFT code, 3 runs (189 atoms): 18 to 26 s each on one H100.", "HSE06 in our DFT code: both charges' relaxations, the points of both curves, and the searches for lower electronic states (189 atoms): 125 s on one H100.", "HSE06 relaxation of the perfect supercell, and band edges in the primitive cell, in our DFT code (190 atoms): 22 s on one H200.", "HSE06 electron–phonon couplings with the band edges in our DFT code (189 atoms): 105 s on one H100.", "DD-r²SCAN in our DFT code: both charges' relaxations, the points of both curves, and the searches for lower electronic states (189 atoms): 181 s on one H100.", "DD-r²SCAN relaxation of the perfect supercell, and band edges in the primitive cell, in our DFT code (190 atoms): 14 s on one H200.", "HISS in our DFT code: both charges' relaxations, the points of both curves, and the searches for lower electronic states (189 atoms): 203 s on one H100.", "HISS relaxation of the perfect supercell, and band edges in the primitive cell, in our DFT code (190 atoms): 28 s on one H200.", "r²SCAN in our DFT code: both charges' relaxations, the points of both curves, and the searches for lower electronic states (189 atoms): 548 s on 32 vCPUs (AMD EPYC 9755).", "r²SCAN relaxation of the perfect supercell, and band edges in the primitive cell, in our DFT code (190 atoms): 12 s on 32 vCPUs (AMD EPYC)."]}